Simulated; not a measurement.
{"material": "amorphous Si₁₄Sb₁₂Se₄₈.₈Te₂₅.₂", "family": "chalcogenide glasses", "design": {"Ge": 0, "As": 0, "Sb": 12, "Si": 14, "Ga": 0, "chalcogens": {"Se": 66, "Te": 34}}, "nominal_atomic_percent": {"Si": 14, "Sb": 12, "Se": 48.84, "Te": 25.16}, "method": "One small cell of this glass, which a learned potential quenched from the melt. r²SCAN-D3 in the DFT code relaxed the atoms without spin, in a cell whose volume the potential had set, and HSE06 was run on the result. A gap lies between a cell's highest filled and lowest empty levels at Γ. The gap without tail states leaves about four orbitals per hundred atoms out of each band. The formation energy is from the elements' crystals, with no correction. The quench is many orders of magnitude faster than any real melt's, and the glass has no hydrogen or pores, so a deposited film may be denser or lighter. This composition may crystallise or unmix when it is really melted. In tests r²SCAN-D3 lowered the potential's resting cells by 20 to 75 meV/atom, so the potential's structures are approximate. No glass with Sb and without Ge was compared with measurements. In such selenides this potential has given Sb four Se at 2.72 Å, where measured Ge–Ga–Sb–Se glasses have three at 2.58 Å, so this network may be its artefact.", "check_against_measurements": "None of these values has been checked against measurements.", "atoms_in_the_cell": {"Sb": 10, "Se": 39, "Si": 11, "Te": 20}, "shows_crystalline_order": false, "formation_energy_ev_per_atom": -0.183, "relaxation": {"converged": true, "steps": 22, "energy_change_ev": -2.216, "largest_force_left_ev_per_angstrom": 0.026}, "structure_from_the_learned_potential": {"cubic_cell_side_angstrom": 13.856, "positions_angstrom": {"Sb": [[9.856, 9.523, 13.691], [8.085, 0.74, 10.555], [0.227, 1.094, 4.013], [8.764, 6.361, 10.902], [6.441, 8.575, 8.568], [1.956, 10.845, 12.196], [0.791, 7.216, 7.64], [2.181, 3.247, 13.755], [5.037, 6.472, 0.366], [0.233, 3.291, 7.888]], "Se": [[13.211, 5.94, 12.315], [8.628, 9.847, 7.445], [2.358, 2.354, 4.84], [12.334, 9.602, 12.683], [12.966, 4.011, 5.601], [7.594, 9.363, 10.839], [6.899, 4.672, 13.786], [10.369, 7.027, 0.385], [5.774, 0.968, 0.489], [9.428, 2.2, 0.782], [13.544, 13.819, 6.324], [4.526, 7.305, 10.26], [3.233, 9.406, 1.287], [2.899, 8.686, 7.224], [1.596, 2.139, 11.454], [10.526, 1.649, 4.345], [5.011, 1.528, 7.09], [2.99, 13.013, 13.202], [1.57, 12.92, 3.025], [2.156, 5.032, 7.902], [8.225, 13.03, 2.614], [9.625, 4.982, 2.902], [6.97, 2.622, 3.805], [0.863, 8.121, 10.11], [6.33, 12.916, 9.624], [12.412, 4.902, 9.057], [3.654, 10.802, 10.238], [7.91, 13.462, 6.08], [4.887, 11.493, 6.784], [0.209, 7.817, 1.509], [10.94, 11.192, 10.093], [13.35, 0.546, 0.149], [9.691, 8.738, 3.896], [9.492, 5.216, 5.256], [10.74, 7.668, 9.799], [4.759, 13.606, 3.667], [0.301, 12.437, 10.95], [9.742, 3.848, 11.305], [9.628, 2.735, 7.695]], "Si": [[7.98, 0.446, 0.735], [6.934, 0.342, 4.11], [10.931, 3.259, 9.483], [1.101, 0.137, 12.406], [6.047, 13.376, 7.413], [9.091, 2.768, 2.963], [10.775, 3.402, 5.82], [3.653, 0.622, 5.49], [9.46, 9.542, 9.506], [12.499, 7.606, 13.7], [2.972, 8.754, 9.514]], "Te": [[2.518, 12.559, 6.678], [13.621, 5.545, 2.575], [5.717, 8.65, 4.623], [11.824, 12.131, 5.465], [7.142, 8.894, 1.584], [7.588, 6.007, 8.384], [12.121, 1.107, 10.101], [11.66, 7.978, 5.404], [13.191, 4.064, 0.24], [2.997, 5.585, 12.46], [13.624, 12.161, 1.397], [10.213, 13.33, 8.787], [10.837, 10.425, 2.349], [3.11, 9.241, 3.88], [5.934, 2.695, 12.456], [5.858, 5.906, 4.401], [5.343, 10.711, 0.673], [3.853, 5.278, 2.638], [8.755, 12.847, 12.696], [13.518, 9.983, 5.162]]}}, "structure_relaxed_by_dft": {"cubic_cell_side_angstrom": 13.856, "positions_angstrom": {"Sb": [[10.253, 9.801, 13.567], [8.009, 0.92, 10.737], [13.796, 0.666, 3.852], [8.931, 6.457, 10.733], [6.363, 8.166, 8.433], [2.087, 10.735, 12.104], [0.847, 7.033, 7.623], [2.077, 3.198, 13.84], [5.059, 6.398, 0.084], [0.54, 3.075, 7.662]], "Se": [[13.189, 5.763, 12.553], [9.309, 9.956, 7.005], [1.997, 2.156, 4.588], [12.764, 9.449, 12.58], [12.969, 3.9, 5.585], [7.714, 9.396, 10.342], [6.873, 4.631, 13.175], [10.408, 7.288, 0.375], [5.551, 1.226, 0.767], [9.303, 2.164, 0.848], [13.285, 13.818, 6.271], [4.725, 6.98, 10.091], [3.46, 9.37, 1.276], [3.002, 8.449, 7.182], [1.583, 2.108, 11.464], [10.358, 1.631, 4.398], [4.651, 1.7, 6.984], [3.206, 12.903, 13.047], [1.256, 12.378, 3.194], [2.335, 4.882, 7.484], [8.019, 13.087, 2.732], [9.644, 4.953, 2.87], [6.848, 2.691, 3.858], [1.059, 7.853, 10.131], [6.127, 13.292, 9.71], [13.055, 4.601, 9.309], [3.811, 10.556, 10.178], [7.717, 13.623, 6.226], [4.702, 11.721, 6.918], [0.162, 8.034, 1.741], [10.893, 11.268, 10.25], [13.53, 0.299, 0.079], [8.835, 9.478, 3.274], [9.451, 5.218, 5.225], [10.958, 7.76, 9.704], [4.662, 13.533, 3.765], [0.533, 12.382, 10.757], [9.982, 4.07, 11.276], [9.843, 2.804, 7.816]], "Si": [[7.739, 0.513, 0.856], [6.759, 0.428, 4.233], [11.24, 3.302, 9.587], [1.286, 0.01, 12.291], [5.796, 13.621, 7.487], [8.962, 2.811, 3.009], [10.772, 3.4, 5.8], [3.371, 0.575, 5.452], [9.684, 9.597, 9.179], [12.637, 7.571, 13.836], [3.138, 8.506, 9.477]], "Te": [[2.226, 12.591, 6.763], [13.364, 6.476, 3.668], [5.67, 8.883, 4.572], [11.455, 11.742, 6.267], [7.472, 8.978, 1.195], [7.8, 5.753, 8.248], [12.137, 1.048, 10.339], [11.662, 7.917, 5.29], [13.26, 3.978, 0.497], [2.739, 5.628, 12.635], [13.77, 11.807, 1.076], [10.146, 13.413, 9.031], [10.922, 10.822, 2.28], [3.142, 9.431, 3.865], [5.643, 2.555, 12.464], [5.845, 6.076, 4.371], [5.451, 10.833, 0.727], [3.971, 5.491, 2.511], [8.368, 12.886, 12.776], [13.479, 9.868, 6.029]]}}, "run_times": ["a learned potential's quench at 0.5 K/ps in LAMMPS, 4 melts to a run, 4 runs (399 to 401 atoms): 5,212 to 5,299 s each on 4 vCPUs (AMD EPYC).", "a learned potential's quench of 6 small cells in LAMMPS (80 atoms): 207 s on 4 vCPUs (AMD EPYC).", "r²SCAN-D3 relaxation, 6 runs (77 to 80 atoms): 150 to 338 s each on 16 vCPUs (AMD EPYC, Intel Xeon).", "r²SCAN-D3 single point, 6 runs (77 to 80 atoms): 11 to 36 s each on 16 vCPUs (AMD EPYC, Intel Xeon).", "HSE06 single point, 6 runs (77 to 80 atoms): 40 to 112 s each on 16 vCPUs (Intel Xeon)."]}